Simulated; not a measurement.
{"fragment": "F", "formula": "F", "face": "RhAl(110)", "about": "Part of a network of reactions for the thermal atomic layer deposition of RhAl on itself. The slab was cut from the crystal at rev-vdW-DF2's lattice (a = 2.990 Å), and is 6.4 Å thick, with its lowest 50% of atoms held and Al and Rh outermost. In rev-vdW-DF2 it had the lowest surface energy of 8 endings of 5 low-index faces that aren't polar, each in its smallest cell, at chemical potentials midway between those of the film's equilibria with its two neighbouring solids. In rev-vdW-DF2's tests of this slab with Cl, CO and an adatom, a finer k-mesh than the energies' moved an energy of adsorption by up to 0.04 eV (2.3%), a wider cell (where the site was the same) by 0.009 eV (0.5%), and more held layers by 0.06 eV (3.7%), where the percentages are of those energies' mean size.", "method": "Plane-wave PAW DFT. rev-vdW-DF2 made the structures and vibrations, from starts that learned potentials proposed, and r²SCAN+rVV10, optB88-vdW and RPBE are single points on those structures. optB88-vdW is close kin to rev-vdW-DF2, so their agreement shows little, and RPBE has no dispersion, so it binds large fragments too weakly. A star marks what is adsorbed. Each fragment is alone in its cell on a clean face, where a film that grows is crowded and rough. Energies are electronic, with no zero-point energy unless they say so. The slab is Al32Rh32, with its lowest 32 atoms held, in a cell of 1.01 nm² by 22.5 Å, with a dipole correction. Its k-mesh is 2×2 shifted for structures and 3×3 for energies, which are extrapolated from a Gaussian smearing of 0.2 eV. Each energy had a search for lower electronic states. rev-vdW-DF2's also tested for a magnet, and the other methods have spin only where it found one. Free molecules and solids were relaxed in rev-vdW-DF2 too, in cells and meshes of their own, and each method has one cutoff for them and the slab. Atoms count as bonded within 1.22 times the sum of their covalent radii plus 0.1 Å, and hollows of different stacking aren't told apart. Wavenumbers are with the slab held still, so by the reduced mass the stretch of a bond to one of its atoms is too low, by up to about half where that atom is much the lighter.", "search": "The learned potential PET-MAD relaxed 32 starts, which were made by docking it at random sites. Another learned potential relaxed 48 more starts. DFT relaxed 4 of the proposed structures.", "known_errors": ["Against 9 binding energies of H, O and small molecules on Ru, Rh and Ir, derived from measurements, the mean absolute error was 0.33 eV (29% of the mean size) in rev-vdW-DF2, 0.49 (43%) in r²SCAN+rVV10, 0.33 (29%) in optB88-vdW and 0.29 (25%) in RPBE. In rev-vdW-DF2, all of them were too strong. RPBE's error is mostly that of NH₃ and two alkanes, which it binds too weakly or not at all. In rev-vdW-DF2, 7 differences between them of over 0.2 eV (0.61 on average) were 25% off, and 100% had the right sign. So rev-vdW-DF2 missed our pass mark (0.2 eV and 25%, with differences under 50% off and 85% right in sign). Trends between faces are barely tested. No measured case had a halogen, a precursor or a large ligand, or was on Mo or a compound.", "A random 75 early fragments were searched again, about three times as hard and from another seed. In rev-vdW-DF2 that found a state over 0.1 eV lower (3% of a mean formation energy) in 6 of them, by at most 0.8 eV. The larger ones among them had had about 50 to 65 starts on PET-MAD, where later ones have 112."], "adsorption_energy_eV": {"reaction": "F(g) → F*", "unpaired_electrons_in_the_gas": 1, "rev-vdW-DF2": -4.72, "r²SCAN+rVV10": -4.56, "optB88-vdW": -4.76, "RPBE": -4.29, "range": "0.47 eV, 10% of their mean size (0.20 eV without RPBE)", "signs": "agree"}, "formation_energy_eV": {"reaction": "HF(g) → F* + 0.5 H2(g)", "rev-vdW-DF2": -0.83, "r²SCAN+rVV10": -0.88, "optB88-vdW": -0.96, "RPBE": -0.61, "range": "0.35 eV, 43% of their mean size (0.13 eV without RPBE)", "signs": "agree"}, "desorption": {"about": "Whole, by detailed balance with an ideal gas, assuming that every collision sticks with no barrier, on 15 sites a nm². It may react sooner. The adsorbate's atoms vibrate harmonically on a rigid slab, with imaginary modes and those under 50 cm⁻¹ raised to that, which understates the entropy of what is loosely bound.", "°C": [200, 300, 400], "rev-vdW-DF2_zero_point_change_on_adsorbing_eV": 0.04, "free_energy_of_adsorption_at_10_Pa_eV": {"rev-vdW-DF2": [-3.77, -3.58, -3.38], "r²SCAN+rVV10": [-3.61, -3.41, -3.22], "optB88-vdW": [-3.81, -3.61, -3.42], "RPBE": [-3.34, -3.15, -2.96]}, "log10_rate_constant_per_s": {"rev-vdW-DF2": [-35.9, -27.2, -21.1], "r²SCAN+rVV10": [-34.2, -25.8, -19.9], "optB88-vdW": [-36.3, -27.6, -21.4], "RPBE": [-31.4, -23.5, -17.9], "range": [4.9, 4.1, 3.5], "range_without_RPBE": [2.1, 1.8, 1.5]}}, "in_rev-vdW-DF2": {"bonded": "F to 1 Al", "bonds_to_the_slab_Å": {"F1–Al(s)": [1.7]}, "bader_charge_e": -0.88, "work_function_eV": {"clean": 5.05, "with_it": 5.44}, "largest_move_of_a_slab_atom_Å": 0.25, "wavenumbers_cm-1": "53 68 551", "poses_and_their_eV_above_it_on_the_structures_mesh": [["F to 1 Al", 0.0], ["F to 2 Al", 0.09]], "structure_Å": "F1 0.00 0.00 1.95; Al(s) 0.02 -0.01 0.25"}, "run_times": ["a search for a fragment's poses with the learned potential PET-MAD (65 atoms): 43 s on 16 vCPUs (AMD EPYC).", "relaxations with a learned potential, and not DFT (65 atoms): 3 s on one shared H100.", "rev-vdW-DF2 relaxation of a slab, 5 runs (64 to 65 atoms): 21 to 89 s each on 16 vCPUs (AMD EPYC, Intel Xeon).", "rev-vdW-DF2 single point on a slab, with a search for lower electronic states, 4 runs (64 to 65 atoms): 12 to 188 s each on 16 vCPUs (AMD EPYC).", "r²SCAN+rVV10 single point on a slab, with a search for lower electronic states, 2 runs (64 to 65 atoms): 55 to 79 s each on 16 vCPUs (AMD EPYC).", "optB88-vdW single point on a slab, with a search for lower electronic states, 2 runs (64 to 65 atoms): 19 to 27 s each on 16 vCPUs (AMD EPYC).", "RPBE single point on a slab, with a search for lower electronic states, 2 runs (64 to 65 atoms): 16 to 46 s each on 16 vCPUs (AMD EPYC, Intel Xeon).", "rev-vdW-DF2 force constants of an adsorbate by finite differences in the DFT code (65 atoms): 46 s on 16 vCPUs (AMD EPYC)."]}